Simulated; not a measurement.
{"formula": "PdCu3", "space_group": "Pm-3m", "property": "relaxed structure and ground state", "method": {"name": "MS2", "program": "VASP 6.6.1", "in_general": "The crystal is relaxed with density functional theory in VASP, a plane-wave PAW code, using MS2, a meta-GGA functional, with spin. DFT starts from a learned potential's guess (PET-MAD or PET-OMat) where that lies near the starting structure, and from the starting structure too where the guess goes far. A few collinear magnetic orders are tried wherever a moment survives, and the relaxation keeps the starting symmetry unless such an order lowers it. All this is at 0 K, for perfectly ordered crystals, without zero-point energy, spin–orbit coupling, a Hubbard U or long-range dispersion forces. VASP gives the energies, forces and stresses, and our own optimiser moves the atoms and the cell, with the stress corrected for the finite cutoff. In our tests, runs on one structure settled in states up to 0.17 eV per atom apart, and volumes were up to 8% too small."}, "values": {"volume_Å3_per_atom": 12.2, "density_g_per_cm3": 10.11, "formation_energy_eV_per_atom": -0.089, "band_gap_eV": 0.0, "magnetic_order": "none"}, "structure": {"cell": {"a": 3.655}, "sites": [["Pd", "1a", 0, 0, 0], ["Cu", "3c", 0, 0.5, 0.5]], "relaxed_in": "MS2", "starting_structure": "a measured one from the Crystallography Open Database", "before_relaxation": {"space_group": "Pm-3m", "cell": {"a": 3.69}, "sites": [["Pd", "1a", 0, 0, 0], ["Cu", "3c", 0, 0.5, 0.5]]}}, "measured": ["Measured at an unlisted temperature: a = 3.690 Å (Wyckoff, The Structure of Crystals, second edition, 1931; COD 5910109). Cells that old were often given in kX units, and so may be 0.2% too short. The relaxed volume is 2.8% smaller."], "notes_on_the_results": {"notes": ["Relaxed PdCu₃: space group Pm-3m, 4 atoms in the primitive cell, 12.20 Å³ per atom, 10.11 g/cm³", "Neighbours: Pd has 12 Cu at 2.58 Å [cuboctahedron]. Cu has 4 Pd at 2.58 Å and 8 Cu at 2.58 Å [cuboctahedron]. The shortest Pd–Pd distance is 3.65 Å.", "Formation energy: −0.089 eV per atom, from fcc Pd (space group Fm-3m, ferromagnetic in MS2, unlike the real metal) and fcc Cu (space group Fm-3m).", "Magnetism: no moments. No lower state came from starting with parallel spins.", "Band gap (MS2): none, so it is a metal. The density of states at the Fermi level, averaged over about 0.1 eV, is 0.38 per eV per atom."]}, "run_times": {"this_calculation": ["VASP, MS2 single point, 3 runs (4 atoms, light settings): from 41 s (500 k-points) to 78 s (500 k-points, spin-polarised) on 4 vCPUs (AMD EPYC), summing to 2.9 min.", "The learned potential PET-OMat, finite-difference Hessian to precondition DFT's relaxation, 2 runs (4 atoms): 6 to 8 s each on 4 vCPUs (AMD EPYC).", "VASP, MS2 relaxation (4 atoms, 500 k-points, 3 steps): 3.0 min on 4 vCPUs (AMD EPYC).", "VASP, MS2 relaxation (4 atoms, 2,916 k-points, 3 steps): 3.8 min on 16 vCPUs (AMD EPYC).", "VASP, MS2 single point with band energies (4 atoms, 11×11×11 k-mesh, bands at 91 k-points): 3.7 min on 4 vCPUs (AMD EPYC).", "Together these used 1.7 vCPU-hours."]}}